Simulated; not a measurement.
{"formula": "CoRuAl2", "space_group": "P4/mmm", "property": "orbital make-up of the electronic states", "method": {"name": "r²SCAN, with Löwdin's projections of the states", "program": "our DFT code", "known_error": "In our tests on 61 crystals, our DFT code and VASP agreed within 0.05 eV on a centre and 1 point on a share nine times in ten, but another choice of orbitals often changes a share by 10 to 60% of itself, and typically moves a centre by 0.1 eV, or by 0.3 for an early metal's d and 0.7 for a metal's p."}, "notes": ["Our DFT code projects the states on free atoms' orbitals, made orthogonal by Löwdin's method, and our own script averages over energy, so counts and shares are approximate.", "A shell's centre is the mean energy of the middle 80% of its filled states, over all its element's atoms, and its marks are the means around their 10% and 90% points. Its count includes its share of the bonds, so a formally empty shell has one too.", "Energies are from the Fermi level, and states are counted down to −12 eV, or −17 for Al 3p. A shell may have gaps between its marks, so its centre is a mean and needn't be a level. Weight in a distant band can pull a mark far out, and the centre too.", "Densities of states are of both spins, and are converged to about 5%, except beside narrow peaks and in dips. Those at the Fermi level are averaged over about 0.1 eV, so beside a steep edge they take in its tail.", "The rest of the states lies in shells that aren't named, such as most elements' outer s, or in no orbital, as between the atoms. Most metals' empty p shells aren't projected on, so their neighbours' counts and shares take in part of that weight.", "The remaining notes are on the crystal's structure and ground state.", "r²SCAN puts the magnetic metals Cr, Fe and Co too low in energy beside many of their compounds, so one that has been made can seem unstable, most of all where that element is among its competing phases."], "caution": "The crystal's structure or ground state is in some doubt; see the notes after the results.", "values": {"filled_shells": {"Co 3d": {"electrons_per_atom": 8.0, "centre_eV": -1.37, "lower_mark_eV": -3.3, "upper_mark_eV": -0.4}, "Ru 4d": {"electrons_per_atom": 7.7, "centre_eV": -2.32, "lower_mark_eV": -5.0, "upper_mark_eV": -0.6}, "Al 3p": {"electrons_per_atom": 2.1, "centre_eV": -3.85, "lower_mark_eV": -7.5, "upper_mark_eV": -1.1}}, "states_at_the_fermi_level_per_eV_per_atom": 0.4, "mean_states_per_eV_per_atom_in_ranges_from_the_fermi_level": {"−1.5 to 0 eV": 1.49, "−0.3 to 0 eV": 0.88, "0 to 0.3 eV": 0.28, "0 to 1.5 eV": 0.24}, "shares_at_the_fermi_level_percent": {"Co 3d": 46, "Ru 4d": 29, "Al 3p": 17, "the rest": 8}, "states_at_the_fermi_level_per_eV_per_atom_of_its_element": {"Co 3d": 0.73, "Ru 4d": 0.47, "Al 3p": 0.14}}, "structure": {"cell": {"a": 4.095, "c": 2.974}, "sites": [["Co", "1a", 0, 0, 0], ["Ru", "1c", 0.5, 0.5, 0], ["Al", "2e", 0, 0.5, 0.5]], "relaxed_in": "r²SCAN", "starting_structure": "a calculated one from the Open Quantum Materials Database"}, "ground_state": {"method": "r²SCAN", "program": "our DFT code", "energy_above_hull_meV_per_atom": 9, "magnetic_order": "antiferromagnetic"}, "notes_on_the_results": {"notes": ["Within 1.5 eV of the Fermi level the density of states, per eV and atom and averaged over about 0.1 eV, is highest (2.19) at −0.95 eV. It stays above half of that from −1.48 to −0.43 eV. Within 1.5 eV of the Fermi level it is lowest (0.16) at +0.90 eV.", "The remaining notes are on the crystal's structure and ground state.", "The crystal lies 9 meV per atom above another structure of this formula, one from the Materials Project in space group Fm-3m.", "DFT often gives a metal weak moments that the real one lacks, so this one's may not be real."]}, "run_times": {"this_property": ["Our DFT code, r²SCAN single point with density of states (8 atoms, 540 k-points, 2,816-point k-mesh for the density of states, spin-polarised): 15 s on 16 vCPUs (AMD EPYC)."]}}